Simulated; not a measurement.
{"formula": "Ag10Si4O13", "space_group": "P-1", "property": "elastic stiffness", "method": {"name": "r²SCAN, from the stresses under strains of about 1% with the atoms relaxed, at 0 K", "program": "dft", "known_error": "In our tests of r²SCAN on semiconductors and insulators without moments, the bulk modulus was typically 6% from the measured one (167 crystals), and the shear modulus 4%, mostly too high (57)."}, "notes": ["The constants are the independent ones, in Voigt's notation, with x along a and y in the plane of a and b.", "The first three moduli are a polycrystal's, as Hill's means of Reuss's and Voigt's bounds, and they give the sound speeds and the Debye temperature. The hydrostatic bulk modulus is a single crystal's, in the limit of zero pressure. The minimum conductivity is Cahill's estimate of what vibrations alone would carry in the same solid fully disordered, at high temperature, and isn't the crystal's.", "An elastically stable crystal can still have unstable vibrations.", "The remaining notes are on the crystal's structure and ground state.", "r²SCAN puts Cu's and Ag's filled d levels too high, so such a compound's gap is typically 0.8 to 1.5 eV too narrow, and can close."], "caution": "Some of these results are doubtful; see the notes after them.", "structure": {"cell": {"a": 7.996, "b": 9.211, "c": 11.367, "alpha": 112.49, "beta": 98.25, "gamma": 101.56}, "sites": [["Ag", "2i", 0.0114, 0.1968, 0.076], ["Ag", "2i", 0.1231, 0.5983, 0.1341], ["Ag", "2i", 0.1678, 0.7192, 0.4202], ["Ag", "2i", 0.1539, 0.4058, 0.4205], ["Ag", "2i", 0.2131, 0.1654, 0.5626], ["Ag", "2i", 0.3208, 0.3695, 0.9295], ["Ag", "2i", 0.3049, 0.0693, 0.0606], ["Ag", "2i", 0.3836, 0.7673, 0.0431], ["Ag", "2i", 0.4269, 0.8691, 0.3282], ["Ag", "2i", 0.4297, 0.267, 0.4076], ["Si", "2i", 0.0716, 0.966, 0.2499], ["Si", "2i", 0.2159, 0.577, 0.7451], ["Si", "2i", 0.2637, 0.9106, 0.7344], ["Si", "2i", 0.4464, 0.5118, 0.2511], ["O", "2i", 0.0158, 0.791, 0.1226], ["O", "2i", 0.1093, -0.005, 0.7082], ["O", "2i", 0.1154, 0.4093, 0.6166], ["O", "2i", 0.1572, 0.7287, 0.7216], ["O", "2i", 0.1691, 0.5797, 0.8793], ["O", "2i", 0.1768, 0.1185, 0.2231], ["O", "2i", 0.1893, 0.9588, 0.376], ["O", "2i", 0.2745, 0.4215, 0.1271], ["O", "2i", 0.3675, 0.8872, 0.6208], ["O", "2i", 0.3894, 0.5578, 0.3892], ["O", "2i", 0.3914, 0.0143, 0.8809], ["O", "2i", 0.4311, 0.6176, 0.7606], ["O", "2i", 0.4318, 0.3268, 0.7556]], "relaxed_in": "r²SCAN", "starting_structure": "a measured one from the Crystallography Open Database"}, "values": {"bulk_modulus_GPa": 73.2, "shear_modulus_GPa": 15.8, "young_modulus_GPa": 44.1, "poisson_ratio": 0.4, "elastically_stable": true, "elastic_constants_GPa": {"C11": 110, "C12": 72.5, "C13": 65.5, "C22": 81.8, "C23": 55.5, "C33": 113, "C44": 10.3, "C55": 13.4, "C66": 31.2, "C14": 2.7, "C15": -1.1, "C16": -9.4, "C24": 2.1, "C25": 6.9, "C26": -3.8, "C34": 6.0, "C35": 5.8, "C36": 11.2, "C45": 1.2, "C46": 2.1, "C56": 4.0}, "density_g_per_cm3": 6.32, "hydrostatic_bulk_modulus_GPa": 69.6, "bulk_modulus_bounds_GPa": [69.6, 76.8], "shear_modulus_bounds_GPa": [13.1, 18.4], "universal_anisotropy_index": 2.1, "bulk_over_shear_modulus": 4.65, "young_moduli_along_x_y_z_GPa": [35.9, 28.4, 60.0], "linear_compressibilities_along_x_y_z_per_TPa": [-0.03, 9.94, 4.47], "longitudinal_sound_speed_km_per_s": 3.86, "transverse_sound_speed_km_per_s": 1.58, "mean_sound_speed_km_per_s": 1.79, "debye_temperature_K": 223, "minimum_lattice_thermal_conductivity_W_per_m_K": 0.68}, "ground_state": {"method": "r²SCAN", "program": "dft", "energy_above_hull_meV_per_atom": 23, "magnetic_order": "none"}, "notes_on_the_results": {"notes": ["The crystal is so anisotropic that its polycrystal's shear modulus, and what follows from that, is only a rough guide.", "The remaining notes are on the crystal's structure and ground state.", "The crystal's relaxation moved far from the starting structure."]}, "run_times": {"this_property": ["r²SCAN relaxation in a fixed cell for the elastic constants, 13 runs (54 atoms, 96 k-points): from 2.2 min (6 steps) to 10 min (8 steps) on 16 vCPUs, summing to 54 min.", "r²SCAN single point for the elastic constants (54 atoms, 96 k-points): 41 s on 16 vCPUs (AMD EPYC).", "Together these used 15 vCPU-hours."]}}